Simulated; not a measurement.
{"formula": "Li", "space_group": "Im-3m", "property": "relaxed structure and ground state", "method": {"name": "vdW-DF-cx", "program": "VASP 6.6.1", "in_general": "The crystal is relaxed with density functional theory in VASP, a plane-wave PAW code, using vdW-DF-cx, a nonlocal van der Waals functional, with spin. DFT starts from a learned potential's guess (PET-MAD or PET-OMat) where that lies near the starting structure, and from the starting structure too where the guess goes far. A few collinear magnetic orders are tried wherever a moment survives, and the relaxation keeps the starting symmetry unless such an order lowers it. All this is at 0 K, for perfectly ordered crystals, without zero-point energy, spin–orbit coupling or a Hubbard U. VASP gives the energies, forces and stresses, and our own optimiser moves the atoms and the cell, with the stress corrected for the finite cutoff."}, "values": {"volume_Å3_per_atom": 21.12, "density_g_per_cm3": 0.55, "formation_energy_eV_per_atom": 0.0, "band_gap_eV": 0.0, "magnetic_order": "none"}, "structure": {"cell": {"a": 3.482}, "sites": [["Li", "2a", 0, 0, 0]], "relaxed_in": "vdW-DF-cx", "starting_structure": "a measured one from the Crystallography Open Database", "before_relaxation": {"space_group": "Im-3m", "cell": {"a": 3.509}, "sites": [["Li", "2a", 0, 0, 0]]}}, "measured": ["Measured at 293 K: a = 3.509 Å (Covington and Montgomery, The Journal of Chemical Physics, 1957; COD 9012448). The relaxed volume is 2.3% smaller."], "notes_on_the_results": {"notes": ["Relaxed Li: space group Im-3m, 1 atom in the primitive cell, 21.12 Å³ per atom, 0.55 g/cm³", "Neighbours: Li has 8 Li at 3.02 Å [cube].", "Formation energy: 0.000 eV per atom, from bcc Li (space group Im-3m).", "Magnetism: no moments survive from a start with parallel spins. The first, coarse run had moments, which died in the relaxation.", "Band gap (vdW-DF-cx): none, so it is a metal. The density of states at the Fermi level, averaged over about 0.1 eV, is 0.48 per eV per atom."]}, "run_times": {"this_calculation": ["VASP, vdW-DF-cx single point (1 atom, 6×6×6 k-mesh, spin-polarised, light settings): 7 s on 16 vCPUs (AMD EPYC).", "The learned potential PET-OMat, finite-difference Hessian to precondition DFT's relaxation, 3 runs (1 atom): 7 to 8 s each on 4 vCPUs (AMD EPYC), summing to 22 s.", "VASP, vdW-DF-cx relaxation, 3 runs (1 atom, 3 steps): from 22 s (18×18×18 k-mesh) to 28 s (13×13×13 k-mesh, spin-polarised) on 16 vCPUs, summing to 75 s.", "VASP, vdW-DF-cx single point with band energies (1 atom, 13×13×13 k-mesh, bands at 177 k-points): 13 s on 16 vCPUs (Intel Xeon).", "Together these used 27 vCPU-minutes."]}}